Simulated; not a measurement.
{"formula": "InTaO3", "space_group": "C2/m", "property": "band gap under pressure", "method": {"name": "r²SCAN, from cells of slightly less and more volume with the shape and atoms relaxed, at 0 K", "program": "dft", "known_error": "In our tests of r²SCAN on nine mostly stiff crystals without moments, the gap's dE/d ln V was on average 1.0 eV from the measured one and its dE/dP 7 meV per GPa, though a soft crystal's error per GPa can be many times that."}, "notes": ["The slopes leave out spin–orbit coupling, which can change them.", "The remaining notes are on the crystal's structure and ground state.", "The gap of an oxide of Zn, Cd, In or tetravalent Sn in r²SCAN is often half the real one."], "caution": "Some of these results are doubtful; see the notes after them.", "values": {"gap_slope_with_pressure_meV_per_GPa": -208, "gap_slope_with_log_volume_eV": 5.02, "least_direct_gap_slope_with_log_volume_eV": 5.05, "hydrostatic_bulk_modulus_GPa": 24.1}, "structure": {"cell": {"a": 9.548, "b": 8.367, "c": 8.643, "beta": 100.04}, "sites": [["In", "4g", 0, 0.2198, 0], ["In", "4i", 0.2623, 0, 0.7555], ["Ta", "4h", 0, 0.2975, 0.5], ["Ta", "4i", 0.233, 0, 0.3143], ["O", "4i", 0.125, 0, 0.1135], ["O", "4i", 0.3793, 0, 0.5507], ["O", "8j", 0.1166, 0.1585, 0.41], ["O", "8j", 0.132, 0.3294, 0.7024]], "relaxed_in": "r²SCAN", "starting_structure": "a calculated one from the Open Quantum Materials Database"}, "ground_state": {"method": "r²SCAN", "program": "dft", "energy_above_hull_meV_per_atom": 79, "band_gap_eV": 2.03, "band_gap_with_spin_orbit_eV": 2.02, "magnetic_order": "none"}, "notes_on_the_results": {"notes": ["With 2% less and more volume (steps of 0.02 in ln V), and the shape and atoms relaxed, the pressure changes by +0.51 and −0.45 GPa, which is a bulk modulus of 24.1 GPa. Each 1% of volume changes a by −0.04%, b by 0.21% and c by 0.88%, and the angles too.", "The r²SCAN gap changes by −107 meV when squeezed and by +93 meV when stretched, so dE/d ln V is 5.02 eV and dE/dP is −207.9 meV per GPa.", "The least direct gap changes by −108 meV when squeezed and by +94 meV when stretched, so its dE/d ln V is 5.05 eV and its dE/dP is −209.1 meV per GPa.", "Its elastic constants didn't settle whether the structure is mechanically stable, and these results are for it with its symmetry kept."]}, "run_times": {"this_property": ["r²SCAN relaxation in a fixed cell, 7 runs (20 atoms, 128 k-points): from 26 s (5 steps) to 39 s (7 steps) on 16 vCPUs (AMD EPYC), summing to 3.7 min.", "r²SCAN single point with band energies, 3 runs (20 atoms, 30 k-points): from 8 s (bands at 41 k-points) to 10 s (bands at 46 k-points) on 16 vCPUs (AMD EPYC), summing to 28 s.", "Together these used 66 vCPU-minutes."]}}